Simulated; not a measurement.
{"material": "amorphous La₀.₈Al₀.₂O₁.₅ on Ge", "family": "amorphous insulators on silicon, germanium and other cubic channels", "design": {"channel": "Ge", "host": "La", "guest": "Al", "share": 0.2, "nitrogen": 0}, "what": "one periodic stack of amorphous La₀.₈Al₀.₂O₁.₅ and Ge(001), with two interfaces", "formula": "Al9La37Ge88O85", "method": "A stack is periodic, with two abrupt interfaces on Ge(001), and has no native oxide, interlayer, hydrogen or fixed charge. The insulator has just enough extra anions to take the electrons of the faces' cut bonds. The insulator was melted and quenched between the faces by the learned potential PET-MAD, with every mass set to 25 u, under restraints that keep the channel whole, its back bonds free of anions, the anions apart and the film unpolarised. Then r²SCAN relaxed it for up to about eight steps at one k-point, with the channel's inner planes held, and lined up the two sides by the potentials at their atoms. The insulator's edges are medians over 6 cells of the glass alone, which PET-MAD quenched and r²SCAN relaxed. They are from PBE0 with 1/ε∞ of exact exchange, in one snapshot of PET-MAD's zero-point and 300 K vibrations. The channel's edges are HSE06's at r²SCAN's lattice, with the valence edge raised as spin–orbit coupling raises r²SCAN's. The code is our DFT code, but for the channel's lattice and spin–orbit shift and the glass's ε∞, which are VASP's.", "check_against_measurements": {"summary": "This method failed its check, against internal photoemission from one group on 12 channels and photoemission from seven groups on silicon. Between channels, a change in the insulator's conduction edge over the channel's valence edge was 0.68 eV off (root mean square), where 0.5 was allowed and predicting no change gives 0.70. A change of insulator was 0.69 eV off for electrons, against 0.64, and 0.87 for holes, against 0.92. Without silica, both were about twice as far off as predicting no change. Against internal photoemission, the conduction edges of insulators other than silica lay 0.5 eV too low on silicon, on average, and 0.5 eV too high on germanium. Barriers for holes were 0.7 eV too high on average, and Al₂O₃'s and HfO₂'s on silicon 0.9 to 2.3 eV too high. Nine of the alloy channels weren't compared, SiGe among them. The channel's gap, which the barrier for electrons subtracts, is unchecked, as are the density, the permittivity and the bonds.", "properties": {}}, "caveats": ["The potential feels no long-range field, and it sets where the ions near the interface end up, and so the interface's dipole. Melting eight pairs again in r²SCAN moved their mean barriers by up to 0.7 eV, and the standard errors leave that out.", "A stack has a gap if r²SCAN gives it over 0.3 eV at its one k-point. The others are averaged in, and the mean is unsound if they are the majority.", "By our own rule, a cell is partly crystallised if its cations' strongest Bragg peak is over half a perfect crystal's. Glassy ones have 0.15 to 0.4 of it, and some lie between.", "The hybrid's gaps of these glasses can miss those of real films by about 2 eV either way. Silica's is 9.9 eV against a measured 8.9 (Afanas'ev and Stesmans, 2000)."], "against_photoemission": "This very pair wasn't compared. In the check's Hf₂La₂O₇ on Ge, the insulator's conduction edge over the channel's valence edge is 0.71 eV above one group's measured value, and the barrier for holes is 0.65 eV below what follows from that group's gap of the insulator. This design may miss by another amount.", "this_stack": {"electron_barrier_ev": 2.77, "hole_barrier_ev": 2.1, "r2scan_gap_at_one_k_point_ev": 1.005}, "mean_of_all_stacks": {"electron_barrier_ev": 2.79, "hole_barrier_ev": 2.079, "percent_with_a_gap": 70.0}, "partly_crystallised": false, "strongest_bragg_peak_of_the_cations": 0.202, "mean_atom_of_the_channel_faces": {"bonds_to_insulator_anions": 2.0, "bonds_to_insulator_cations": 0.0, "bonds_along_the_face": 0.0, "share_with_under_four_bonds": 0.0}, "largest_force_left_ev_angstrom": 0.133, "quench_ps": 13.8, "structure_from_learned_potential": {"lattice_angstrom": [[11.361, 0.0, 0.0], [0.0, 11.361, 0.0], [0.0, 0.0, 33.418]], "sites_fractional": [["Ge", 0.9834, 0.9827, 0.4245], ["Ge", 0.2829, 0.2597, 0.4244], ["Ge", 0.0224, 0.5168, 0.4232], ["Ge", 0.2413, 0.7222, 0.424], ["Ge", 0.5259, 0.0181, 0.426], ["Ge", 0.7404, 0.2269, 0.4282], ["Ge", 0.4847, 0.4746, 0.4221], ["Ge", 0.7777, 0.7609, 0.4186], ["Ge", 0.1328, 0.3688, 0.3842], ["Ge", 0.3867, 0.1216, 0.3818], ["Ge", 0.1344, 0.8756, 0.3845], ["Ge", 0.3767, 0.6156, 0.3806], ["Ge", 0.6318, 0.3666, 0.3839], ["Ge", 0.8737, 0.1218, 0.3827], ["Ge", 0.6287, 0.8762, 0.3826], ["Ge", 0.8836, 0.619, 0.3786], ["Ge", 0.0006, 0.2497, 0.3415], ["Ge", 0.2531, 0.0016, 0.341], ["Ge", 0.0061, 0.754, 0.3399], ["Ge", 0.2478, 0.4964, 0.3392], ["Ge", 0.5042, 0.2511, 0.3397], ["Ge", 0.7502, 1.0, 0.3394], ["Ge", 0.5004, 0.7502, 0.3409], ["Ge", 0.7489, 0.4966, 0.3405], ["Ge", 0.125, 0.125, 0.2975], ["Ge", 0.375, 0.375, 0.2975], ["Ge", 0.125, 0.625, 0.2975], ["Ge", 0.375, 0.875, 0.2975], ["Ge", 0.625, 0.125, 0.2975], ["Ge", 0.875, 0.375, 0.2975], ["Ge", 0.625, 0.625, 0.2975], ["Ge", 0.875, 0.875, 0.2975], ["Ge", 0.0, 0.0, 0.255], ["Ge", 0.25, 0.25, 0.255], ["Ge", 0.0, 0.5, 0.255], ["Ge", 0.25, 0.75, 0.255], ["Ge", 0.5, 0.0, 0.255], ["Ge", 0.75, 0.25, 0.255], ["Ge", 0.5, 0.5, 0.255], ["Ge", 0.75, 0.75, 0.255], ["Ge", 0.125, 0.375, 0.2125], ["Ge", 0.375, 0.125, 0.2125], ["Ge", 0.125, 0.875, 0.2125], ["Ge", 0.375, 0.625, 0.2125], ["Ge", 0.625, 0.375, 0.2125], ["Ge", 0.875, 0.125, 0.2125], ["Ge", 0.625, 0.875, 0.2125], ["Ge", 0.875, 0.625, 0.2125], ["Ge", 0.0, 0.25, 0.17], ["Ge", 0.25, 0.0, 0.17], ["Ge", 0.0, 0.75, 0.17], ["Ge", 0.25, 0.5, 0.17], ["Ge", 0.5, 0.25, 0.17], ["Ge", 0.75, 0.0, 0.17], ["Ge", 0.5, 0.75, 0.17], ["Ge", 0.75, 0.5, 0.17], ["Ge", 0.125, 0.125, 0.1275], ["Ge", 0.375, 0.375, 0.1275], ["Ge", 0.125, 0.625, 0.1275], ["Ge", 0.375, 0.875, 0.1275], ["Ge", 0.625, 0.125, 0.1275], ["Ge", 0.875, 0.375, 0.1275], ["Ge", 0.625, 0.625, 0.1275], ["Ge", 0.875, 0.875, 0.1275], ["Ge", 0.9953, 0.0011, 0.0845], ["Ge", 0.2471, 0.2555, 0.0836], ["Ge", 0.0002, 0.5011, 0.0843], ["Ge", 0.255, 0.7469, 0.0818], ["Ge", 0.4978, 0.003, 0.0846], ["Ge", 0.7449, 0.2554, 0.0847], ["Ge", 0.4915, 0.5101, 0.0809], ["Ge", 0.7458, 0.7567, 0.0825], ["Ge", 0.1261, 0.3817, 0.039], ["Ge", 0.3751, 0.1327, 0.0427], ["Ge", 0.1213, 0.8742, 0.0436], ["Ge", 0.3786, 0.6368, 0.0295], ["Ge", 0.6238, 0.3867, 0.0412], ["Ge", 0.8648, 0.1242, 0.043], ["Ge", 0.617, 0.8831, 0.0384], ["Ge", 0.8837, 0.6367, 0.0428], ["Ge", 0.9741, 0.2647, 0.0023], ["Ge", 0.2419, 0.0046, 0.0038], ["Ge", 0.0256, 0.735, 0.9974], ["Ge", 0.2264, 0.5169, 0.9895], ["Ge", 0.5157, 0.244, 0.9993], ["Ge", 0.7235, 0.0274, 0.9966], ["Ge", 0.4771, 0.8118, 0.9848], ["Ge", 0.7686, 0.5047, 0.0017], ["Al", 0.7664, 0.9698, 0.7802], ["O", 0.8945, 0.8564, 0.4384], ["La", 0.397, 0.0687, 0.9254], ["O", 0.667, 0.9168, 0.8152], ["Al", 0.1918, 0.2977, 0.791], ["O", 0.9358, 0.4383, 0.888], ["O", 0.4744, 0.7875, 0.8524], ["O", 0.3777, 0.374, 0.4411], ["O", 0.8979, 0.1999, 0.7375], ["O", 0.327, 0.7647, 0.6478], ["O", 0.3972, 0.3883, 0.5475], ["La", 0.8879, 0.6651, 0.7461], ["O", 0.2822, 0.52, 0.845], ["La", 0.0986, 0.1741, 0.6307], ["O", 0.2941, 0.2191, 0.8905], ["O", 0.5251, 0.3984, 0.6509], ["O", 0.8273, 0.9277, 0.6132], ["La", 0.2912, 0.7362, 0.8843], ["La", 0.5301, 0.7397, 0.4859], ["O", 0.3343, 0.7112, 0.773], ["O", 0.1621, 0.916, 0.8028], ["La", 0.9831, 0.8328, 0.8255], ["O", 0.6662, 0.0343, 0.7455], ["O", 0.3103, 0.7632, 0.469], ["La", 0.0698, 0.5365, 0.8238], ["O", 0.5717, 0.672, 0.63], ["Al", 0.8355, 0.0728, 0.6358], ["O", 0.2442, 0.4453, 0.9428], ["O", 0.0243, 0.5796, 0.6912], ["O", 0.8531, 0.5749, 0.6218], ["O", 0.4472, 0.6039, 0.9067], ["O", 0.6893, 0.6242, 0.7587], ["O", 0.8786, 0.8774, 0.8822], ["O", 0.9993, 0.3319, 0.6511], ["O", 0.3724, 0.5155, 0.7109], ["O", 0.5725, 0.4052, 0.7547], ["O", 0.4638, 0.1673, 0.7171], ["O", 0.517, 0.9235, 0.654], ["O", 0.9029, 0.4413, 0.7786], ["Al", 0.4809, 0.7718, 0.657], ["O", 0.2088, 0.871, 0.723], ["O", 0.7763, 0.407, 0.691], ["O", 0.6841, 0.4224, 0.5674], ["O", 0.5436, 0.5774, 0.8267], ["La", 0.6713, 0.9156, 0.8865], ["O", 0.342, 0.2643, 0.7986], ["O", 0.5372, 0.755, 0.7074], ["O", 0.4601, 0.2821, 0.9523], ["O", 0.9728, 0.2202, 0.9504], ["La", 0.3855, 0.4888, 0.7863], ["O", 0.1793, 0.4209, 0.7595], ["O", 0.1136, 0.6396, 0.4402], ["O", 0.8087, 0.2789, 0.4719], ["La", 0.9907, 0.3741, 0.7196], ["O", 0.7811, 0.9908, 0.9498], ["O", 0.7535, 0.5395, 0.9506], ["O", 0.1211, 0.6279, 0.9735], ["O", 0.9675, 0.7975, 0.9541], ["La", 0.1164, 0.3078, 0.9062], ["O", 0.7916, 0.179, 0.8772], ["O", 0.0197, 0.0458, 0.4717], ["La", 0.0392, 0.0318, 0.7357], ["O", 0.4639, 0.9515, 0.468], ["La", 0.9573, 0.7212, 0.4999], ["La", 0.8144, 0.3721, 0.6239], ["Al", 0.9617, 0.8809, 0.6403], ["Al", 0.2686, 0.8535, 0.7723], ["O", 0.3468, 0.9067, 0.979], ["O", 0.1861, 0.0708, 0.9602], ["O", 0.1068, 0.3251, 0.8347], ["La", 0.5064, 0.4951, 0.5891], ["La", 0.3112, 0.2245, 0.5538], ["O", 0.9017, 0.0234, 0.7979], ["La", 0.6973, 0.2378, 0.7233], ["La", 0.5934, 0.5408, 0.7009], ["O", 0.3043, 0.9917, 0.55], ["O", 0.0483, 0.1125, 0.8725], ["O", 0.8423, 0.8464, 0.5344], ["La", 0.2163, 0.6575, 0.7128], ["O", 0.0709, 0.9668, 0.6061], ["O", 0.8881, 0.1627, 0.598], ["O", 0.6325, 0.1214, 0.4438], ["La", 0.6979, 0.9107, 0.6898], ["La", 0.3676, 0.3177, 0.6836], ["O", 0.6864, 0.2299, 0.8045], ["O", 0.8646, 0.3775, 0.9917], ["La", 0.2436, 0.9641, 0.4898], ["Al", 0.5475, 0.6622, 0.8725], ["La", 0.2215, 0.0807, 0.8409], ["O", 0.6252, 0.3593, 0.8742], ["O", 0.3938, 0.952, 0.7697], ["La", 0.4158, 0.4079, 0.8973], ["O", 0.8508, 0.6013, 0.5366], ["O", 0.2302, 0.1961, 0.4693], ["La", 0.9785, 0.0014, 0.9283], ["O", 0.877, 0.7742, 0.6725], ["O", 0.2878, 0.2527, 0.6204], ["La", 0.5438, 0.7701, 0.7853], ["O", 0.883, 0.6506, 0.8248], ["O", 0.2906, 0.9468, 0.8851], ["O", 0.6167, 0.1344, 0.9786], ["O", 0.8301, 0.8608, 0.7492], ["La", 0.0273, 0.2619, 0.4864], ["O", 0.5442, 0.5421, 0.4644], ["O", 0.0943, 0.2033, 0.5435], ["O", 0.0933, 0.7067, 0.8676], ["La", 0.361, 0.9973, 0.6968], ["La", 0.9472, 0.004, 0.5505], ["La", 0.9219, 0.2115, 0.8195], ["La", 0.8799, 0.6613, 0.9026], ["La", 0.7118, 0.4736, 0.8076], ["O", 0.6903, 0.7053, 0.8841], ["La", 0.4994, 0.1226, 0.7885], ["O", 0.7344, 0.6987, 0.4643], ["O", 0.7201, 0.1193, 0.6645], ["O", 0.9723, 0.4711, 0.4703], ["La", 0.7273, 0.4825, 0.5056], ["La", 0.2151, 0.838, 0.5913], ["O", 0.104, 0.8516, 0.5276], ["Al", 0.6534, 0.2144, 0.857], ["O", 0.5291, 0.8616, 0.9378], ["O", 0.541, 0.1089, 0.8641], ["O", 0.0443, 0.7492, 0.6238], ["O", 0.0763, 0.6811, 0.7691], ["Al", 0.954, 0.6494, 0.6515], ["O", 0.196, 0.1213, 0.6902], ["O", 0.9488, 0.0165, 0.6698], ["O", 0.1171, 0.1684, 0.7778], ["La", 0.7486, 0.72, 0.5846], ["O", 0.5919, 0.657, 0.5402], ["La", 0.7929, 0.3404, 0.9227]]}, "structure_after_r2scan": {"lattice_angstrom": [[11.361, 0.0, 0.0], [0.0, 11.361, 0.0], [0.0, 0.0, 33.418]], "sites_fractional": [["Ge", 0.9787, 0.9814, 0.4252], ["Ge", 0.2805, 0.2604, 0.4255], ["Ge", 0.0194, 0.5183, 0.4237], ["Ge", 0.2374, 0.7211, 0.4251], ["Ge", 0.5237, 0.0186, 0.4275], ["Ge", 0.7361, 0.2238, 0.4287], ["Ge", 0.4812, 0.4723, 0.4236], ["Ge", 0.7753, 0.7616, 0.4196], ["Ge", 0.1305, 0.3693, 0.385], ["Ge", 0.3852, 0.1225, 0.3828], ["Ge", 0.1323, 0.8757, 0.3857], ["Ge", 0.3743, 0.6149, 0.3818], ["Ge", 0.6298, 0.3674, 0.3849], ["Ge", 0.8709, 0.1203, 0.383], ["Ge", 0.6267, 0.8767, 0.3835], ["Ge", 0.8821, 0.6216, 0.3791], ["Ge", 0.9994, 0.2488, 0.3415], ["Ge", 0.2524, 0.001, 0.3411], ["Ge", 0.0059, 0.7543, 0.3399], ["Ge", 0.2471, 0.4957, 0.3393], ["Ge", 0.5037, 0.2508, 0.3398], ["Ge", 0.7484, 0.9986, 0.3391], ["Ge", 0.4993, 0.7492, 0.3411], ["Ge", 0.7486, 0.4967, 0.3404], ["Ge", 0.125, 0.125, 0.2975], ["Ge", 0.375, 0.375, 0.2975], ["Ge", 0.125, 0.625, 0.2975], ["Ge", 0.375, 0.875, 0.2975], ["Ge", 0.625, 0.125, 0.2975], ["Ge", 0.875, 0.375, 0.2975], ["Ge", 0.625, 0.625, 0.2975], ["Ge", 0.875, 0.875, 0.2975], ["Ge", 0.0, 0.0, 0.255], ["Ge", 0.25, 0.25, 0.255], ["Ge", 0.0, 0.5, 0.255], ["Ge", 0.25, 0.75, 0.255], ["Ge", 0.5, 0.0, 0.255], ["Ge", 0.75, 0.25, 0.255], ["Ge", 0.5, 0.5, 0.255], ["Ge", 0.75, 0.75, 0.255], ["Ge", 0.125, 0.375, 0.2125], ["Ge", 0.375, 0.125, 0.2125], ["Ge", 0.125, 0.875, 0.2125], ["Ge", 0.375, 0.625, 0.2125], ["Ge", 0.625, 0.375, 0.2125], ["Ge", 0.875, 0.125, 0.2125], ["Ge", 0.625, 0.875, 0.2125], ["Ge", 0.875, 0.625, 0.2125], ["Ge", 0.0, 0.25, 0.17], ["Ge", 0.25, 0.0, 0.17], ["Ge", 0.0, 0.75, 0.17], ["Ge", 0.25, 0.5, 0.17], ["Ge", 0.5, 0.25, 0.17], ["Ge", 0.75, 0.0, 0.17], ["Ge", 0.5, 0.75, 0.17], ["Ge", 0.75, 0.5, 0.17], ["Ge", 0.125, 0.125, 0.1275], ["Ge", 0.375, 0.375, 0.1275], ["Ge", 0.125, 0.625, 0.1275], ["Ge", 0.375, 0.875, 0.1275], ["Ge", 0.625, 0.125, 0.1275], ["Ge", 0.875, 0.375, 0.1275], ["Ge", 0.625, 0.625, 0.1275], ["Ge", 0.875, 0.875, 0.1275], ["Ge", 0.9958, 0.9994, 0.086], ["Ge", 0.2475, 0.2546, 0.0847], ["Ge", 0.0004, 0.4994, 0.0851], ["Ge", 0.2563, 0.7446, 0.083], ["Ge", 0.4975, 0.0031, 0.0852], ["Ge", 0.746, 0.2541, 0.0853], ["Ge", 0.4915, 0.5098, 0.0819], ["Ge", 0.7459, 0.7552, 0.084], ["Ge", 0.1248, 0.3773, 0.0402], ["Ge", 0.3741, 0.1321, 0.0436], ["Ge", 0.1202, 0.87, 0.0464], ["Ge", 0.3776, 0.6343, 0.03], ["Ge", 0.6218, 0.3845, 0.043], ["Ge", 0.8668, 0.1206, 0.0445], ["Ge", 0.6207, 0.8831, 0.0404], ["Ge", 0.8805, 0.6335, 0.0447], ["Ge", 0.9725, 0.2612, 0.0039], ["Ge", 0.2405, 0.9996, 0.0077], ["Ge", 0.0217, 0.7329, 0.0007], ["Ge", 0.2234, 0.5127, 0.9922], ["Ge", 0.5145, 0.2442, 0.0008], ["Ge", 0.7243, 0.0274, 0.9984], ["Ge", 0.4788, 0.8157, 0.9882], ["Ge", 0.7686, 0.4977, 0.0046], ["Al", 0.76, 0.9668, 0.7782], ["O", 0.8894, 0.8576, 0.441], ["La", 0.3929, 0.0667, 0.9261], ["O", 0.672, 0.9051, 0.8148], ["Al", 0.1809, 0.2874, 0.7903], ["O", 0.9243, 0.431, 0.8898], ["O", 0.4755, 0.7946, 0.8536], ["O", 0.3775, 0.3705, 0.4439], ["O", 0.8872, 0.1987, 0.7377], ["O", 0.3047, 0.7725, 0.6525], ["O", 0.3641, 0.4108, 0.5518], ["La", 0.8702, 0.6674, 0.7415], ["O", 0.2691, 0.5123, 0.8463], ["La", 0.081, 0.1768, 0.6269], ["O", 0.2868, 0.2146, 0.893], ["O", 0.5316, 0.3974, 0.6498], ["O", 0.7999, 0.9302, 0.6113], ["La", 0.2729, 0.7344, 0.8732], ["La", 0.5248, 0.7392, 0.4847], ["O", 0.3233, 0.7051, 0.7759], ["O", 0.1731, 0.8793, 0.8173], ["La", 0.9699, 0.8227, 0.8239], ["O", 0.6557, 0.0326, 0.7454], ["O", 0.3065, 0.7638, 0.4697], ["La", 0.049, 0.5237, 0.8228], ["O", 0.5491, 0.6734, 0.6315], ["Al", 0.815, 0.0766, 0.6324], ["O", 0.2381, 0.4398, 0.9464], ["O", 0.0125, 0.5847, 0.6889], ["O", 0.8323, 0.5671, 0.6226], ["O", 0.4297, 0.6095, 0.9071], ["O", 0.6767, 0.6254, 0.7592], ["O", 0.8749, 0.8684, 0.8835], ["O", 0.9743, 0.3236, 0.6522], ["O", 0.3586, 0.5143, 0.7087], ["O", 0.5558, 0.4041, 0.7547], ["O", 0.4436, 0.1653, 0.7175], ["O", 0.4975, 0.9264, 0.6544], ["O", 0.8917, 0.4159, 0.7845], ["Al", 0.4611, 0.7751, 0.6581], ["O", 0.1881, 0.8707, 0.7297], ["O", 0.7687, 0.4156, 0.696], ["O", 0.6708, 0.4205, 0.5649], ["O", 0.5279, 0.5751, 0.8291], ["La", 0.6672, 0.9108, 0.8856], ["O", 0.3318, 0.2624, 0.8005], ["O", 0.5202, 0.7597, 0.7083], ["O", 0.46, 0.2837, 0.9544], ["O", 0.9713, 0.218, 0.9527], ["La", 0.3729, 0.4828, 0.7856], ["O", 0.1651, 0.4122, 0.7597], ["O", 0.1121, 0.637, 0.4425], ["O", 0.8056, 0.2773, 0.4722], ["La", 0.9748, 0.3771, 0.7191], ["O", 0.7822, 0.9916, 0.9522], ["O", 0.7512, 0.5329, 0.9543], ["O", 0.1152, 0.6219, 0.9801], ["O", 0.9634, 0.7928, 0.9576], ["La", 0.1085, 0.306, 0.9057], ["O", 0.7812, 0.1757, 0.8781], ["O", 0.0143, 0.0486, 0.4719], ["La", 0.0186, 0.0336, 0.7317], ["O", 0.4602, 0.9521, 0.4693], ["La", 0.9527, 0.7151, 0.5002], ["La", 0.7857, 0.3656, 0.6256], ["Al", 0.9363, 0.8811, 0.6368], ["Al", 0.2606, 0.8482, 0.776], ["O", 0.3477, 0.9038, 0.9842], ["O", 0.1742, 0.0627, 0.9662], ["O", 0.0979, 0.3151, 0.8346], ["La", 0.4985, 0.5036, 0.5877], ["La", 0.3022, 0.2346, 0.5529], ["O", 0.8951, 0.0171, 0.7974], ["La", 0.687, 0.2418, 0.7244], ["La", 0.5794, 0.5453, 0.7006], ["O", 0.2849, 0.9951, 0.5516], ["O", 0.0429, 0.108, 0.8751], ["O", 0.8348, 0.8417, 0.5347], ["La", 0.2034, 0.658, 0.7128], ["O", 0.0449, 0.9684, 0.6041], ["O", 0.8692, 0.1641, 0.5944], ["O", 0.6285, 0.1218, 0.447], ["La", 0.6799, 0.9173, 0.687], ["La", 0.3662, 0.3177, 0.6797], ["O", 0.6743, 0.2272, 0.8054], ["O", 0.8582, 0.3679, 0.996], ["La", 0.2362, 0.9641, 0.4905], ["Al", 0.5361, 0.664, 0.874], ["La", 0.2139, 0.0732, 0.8426], ["O", 0.6149, 0.355, 0.8764], ["O", 0.3799, 0.9515, 0.7729], ["La", 0.4061, 0.4124, 0.8968], ["O", 0.8427, 0.5976, 0.5369], ["O", 0.2267, 0.1975, 0.4705], ["La", 0.9789, 0.9957, 0.9288], ["O", 0.8521, 0.7709, 0.6686], ["O", 0.276, 0.2521, 0.6197], ["La", 0.5367, 0.7709, 0.7855], ["O", 0.8627, 0.6386, 0.8254], ["O", 0.278, 0.9448, 0.8915], ["O", 0.6204, 0.1376, 0.9826], ["O", 0.8241, 0.8624, 0.7456], ["La", 0.0245, 0.2661, 0.4862], ["O", 0.5413, 0.5369, 0.4663], ["O", 0.0889, 0.2148, 0.5444], ["O", 0.07, 0.6911, 0.8691], ["La", 0.3381, 0.9942, 0.6978], ["La", 0.9284, 0.0053, 0.5468], ["La", 0.9108, 0.2086, 0.8187], ["La", 0.8736, 0.6562, 0.9036], ["La", 0.7022, 0.4772, 0.8093], ["O", 0.6791, 0.6997, 0.8879], ["La", 0.4857, 0.1265, 0.7871], ["O", 0.7303, 0.6957, 0.4645], ["O", 0.7067, 0.1344, 0.6624], ["O", 0.9636, 0.4738, 0.4704], ["La", 0.7263, 0.4766, 0.5035], ["La", 0.1945, 0.8429, 0.5908], ["O", 0.0956, 0.8487, 0.5267], ["Al", 0.6429, 0.2108, 0.8576], ["O", 0.5361, 0.8693, 0.9435], ["O", 0.5334, 0.1029, 0.8659], ["O", 0.0193, 0.7501, 0.6201], ["O", 0.0535, 0.6727, 0.7692], ["Al", 0.9362, 0.6476, 0.6489], ["O", 0.1723, 0.109, 0.6866], ["O", 0.9219, 0.0138, 0.6675], ["O", 0.1137, 0.1526, 0.7786], ["La", 0.7379, 0.7183, 0.5837], ["O", 0.5767, 0.6659, 0.5417], ["La", 0.783, 0.3331, 0.924]]}, "definitions": "The barrier for holes is the channel's valence edge less the insulator's, and that for electrons is the insulator's conduction edge less the channel's. By our own rule, the glass's valence edge passes over one filled level for every 20 anions, which in oxides usually puts it 0.2 to 0.7 eV under the highest, and with nitrogen can put it further. Its conduction edge passes over up to as many empty levels that are spread over fewer than ten atoms.", "run_times": ["r²SCAN and HSE06 on the channel's crystal in our DFT code (8 atoms): 44 s on 16 vCPUs (Intel Xeon).", "melt, quench and vibrations of the glass with PET-MAD, 6 runs (100 atoms): 1,351 to 2,062 s each on 4 vCPUs (AMD EPYC).", "r²SCAN relaxation of the glass in our DFT code, 6 runs (100 atoms): 191 to 629 s each on 16 vCPUs (AMD EPYC, Intel Xeon).", "levels of the glass in our DFT code, once with HSE06 and twice with dielectric-dependent PBE0, 6 runs (100 atoms): 270 to 634 s each on 16 vCPUs (AMD EPYC, Intel Xeon).", "melt and quench of the insulator on the channel with PET-MAD, 10 runs (219 atoms): 540 to 3,823 s each on 16 vCPUs (AMD EPYC, Intel Xeon).", "r²SCAN relaxation of the stack in our DFT code, 10 runs (219 atoms): 347 to 895 s each on 16 vCPUs (AMD EPYC, Intel Xeon)."]}